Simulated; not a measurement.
{"formula": "ScPd2Al2", "space_group": "C2/m", "property": "relaxed structure and formation energy", "method": {"name": "r²SCAN", "program": "dft", "known_error": "On alloys and other crystals with few anions or none in our tests, it missed measured formation enthalpies by 0.05 eV per atom and volumes by 1.5% on average. Its competing phases and elements may have used any of our builds. Put on one zero, their energies agreed within 0.13 meV per atom in nine of ten, but about one magnetic run in fifty ended in another state."}, "notes": ["A learned potential took the relaxation's first steps, and DFT finished it. No distortion of lower symmetry was looked for, except any that an order of spins or orbitals brings, so the crystal may be unstable against one.", "The hull is built from a list of measured and predicted phases of these elements, in the same method. Most of those were relaxed by a learned potential and then loosely by DFT, which in a few left the potential's cell as it was.", "In our tests the cohesive energies of 22 transition metals missed by 0.4 eV per atom on average, and a compound carries its elements' errors in proportion.", "The states at the Fermi level are averaged over about 0.1 eV.", "The formation energy is relative to hcp Sc (ferromagnetic in r²SCAN, unlike the real metal; the moments lower that metal by about 40 meV per Sc atom), fcc Pd (ferromagnetic in r²SCAN, unlike the real metal; the moments lower that metal by about 10 meV per Pd atom) and fcc Al.", "Our list of phases has no other structure of this formula, so none was compared."], "structure": {"cell": {"a": 8.026, "b": 4.566, "c": 4.768, "beta": 105.87}, "sites": [["Sc", "2a", 0, 0, 0], ["Pd", "4i", 0.3769, 0, 0.2132], ["Al", "4i", 0.275, 0, 0.6656]], "relaxed_in": "r²SCAN", "before_relaxation": {"source": "a calculated one from the Alexandria database", "space_group": "C2/m", "cell": {"a": 8.046, "b": 4.589, "c": 4.816, "beta": 106.54}, "sites": [["Sc", "2a", 0, 0, 0], ["Pd", "4i", 0.3758, 0, 0.2143], ["Al", "4i", 0.2722, 0, 0.6649]]}}, "values": {"formation_energy_eV_per_atom": -0.815, "energy_above_hull_meV_per_atom": 91, "cohesive_energy_eV_per_atom": 4.7, "band_gap_eV": 0.0, "states_at_fermi_level_per_eV_per_atom": 0.35, "unenhanced_sommerfeld_coefficient_mJ_per_K2_per_mol_of_atoms": 0.82, "density_g_per_cm3": 6.16, "volume_Å3_per_atom": 16.81, "magnetic_order": "none", "dimensions_of_bonding": 3, "is_polar": false, "nearest_neighbours_Å": {"Pd–Al": 2.51, "Sc–Pd": 2.79}, "neighbours": {"Sc": "6 Pd (4 at 2.79 and 2 at 2.92 Å) and 8 Al (2 at 3.06, 4 at 3.07 and 2 at 3.33 Å)", "Pd": "5 Al (2 at 2.51, 1 at 2.69 and 2 at 2.72 Å), 3 Sc (2 at 2.79 and 1 at 2.92 Å) and 1 Pd at 2.90 Å", "Al": "5 Pd (2 at 2.51, 1 at 2.69 and 2 at 2.72 Å), 2 Al at 2.74 Å and 4 Sc (1 at 3.06, 2 at 3.07 and 1 at 3.33 Å)"}, "lowest_mixture_of_other_formulas": [{"formula": "ScPdAl", "space_group": "Pnma", "share_of_atoms": 0.6, "formation_energy_eV_per_atom": -0.893, "structure_is_by_analogy": true}, {"formula": "PdAl", "space_group": "P2_13", "share_of_atoms": 0.4, "formation_energy_eV_per_atom": -0.926, "structure_is_from": "the Materials Project"}], "energy_above_that_mixture_meV_per_atom": 91}, "notes_on_the_results": {"notes": ["No lower state came from starting with parallel or opposed spins."]}, "run_times": {"relaxation_and_ground_state": ["The learned potential PET-MAD, first guess at the structure, which DFT may not use (5 atoms): 12 s on 4 vCPUs (AMD EPYC).", "r²SCAN single point, 7 runs (5 atoms): from 4 s (384 k-points, light settings) to 10 s (1,089 k-points) on 4 vCPUs (AMD EPYC), summing to 48 s.", "r²SCAN single point, 4 runs (10 atoms, spin-polarised, light settings): from 6 s to 10 s (both of those: 192 k-points) on 16 vCPUs (AMD EPYC), summing to 33 s.", "r²SCAN relaxation (5 atoms, 448 k-points, 5 steps): 6 s on 16 vCPUs (AMD EPYC).", "r²SCAN single point with band energies (5 atoms, 540 k-points, bands at 734 k-points): 7 s on 16 vCPUs (AMD EPYC).", "Together these used 16 vCPU-minutes."]}}